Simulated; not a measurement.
{"formula": "ZrFe2", "space_group": "Fd-3m", "property": "relaxed structure and ground state", "method": {"name": "LAK", "program": "VASP 6.6.1", "in_general": "The crystal is relaxed with density functional theory in VASP, a plane-wave PAW code, using LAK, a meta-GGA functional, with spin. DFT starts from a learned potential's guess (PET-MAD or PET-OMat) where that lies near the starting structure, and from the starting structure too where the guess goes far. A few collinear magnetic orders are tried wherever a moment survives, and the relaxation keeps the starting symmetry unless such an order lowers it. All this is at 0 K, for perfectly ordered crystals, without zero-point energy, spin–orbit coupling, a Hubbard U or long-range dispersion forces. VASP gives the energies, forces and stresses, and our own optimiser moves the atoms and the cell, with the stress corrected for the finite cutoff."}, "structure": {"origin_choice": 2, "cell": {"a": 7.289}, "sites": [["Zr", "8a", 0.125, 0.125, 0.125], ["Fe", "16d", 0.5, 0.5, 0.5]], "relaxed_in": "LAK", "starting_structure": "a measured one from the Crystallography Open Database", "before_relaxation": {"space_group": "Fd-3m", "origin_choice": 2, "cell": {"a": 7.087}, "sites": [["Zr", "8a", 0.125, 0.125, 0.125], ["Fe", "16d", 0.5, 0.5, 0.5]]}}, "values": {"volume_Å3_per_atom": 16.13, "density_g_per_cm3": 6.96, "formation_energy_eV_per_atom": -0.13, "band_gap_eV": 0.0, "magnetic_order": "ferrimagnetic", "net_spin_moment_μB_per_formula_unit": 3.87, "largest_atomic_spin_moment_μB": 2.9}, "measured": ["Measured at an unlisted temperature: a = 7.087 Å (Brückner et al., Physica Status Solidi 23, 475, 1967; COD 1523305). The relaxed volume is 8.8% larger."], "notes_on_the_results": {"notes": ["Relaxed ZrFe₂: space group Fd-3m, 6 atoms in the primitive cell, 16.13 Å³ per atom, 6.96 g/cm³", "Neighbours: Zr has 12 Fe at 3.02 Å and 4 Zr at 3.16 Å. Fe has 6 Fe at 2.58 Å and 6 Zr at 3.02 Å [icosahedron].", "Formation energy: −0.130 eV per atom, from hcp Zr (space group P6_3/mmc) and ferromagnetic bcc Fe (space group Im-3m).", "Magnetism: ferrimagnetic, with a net moment of 3.87 μB per formula unit (μ₀M = 0.932 T). The moments within atomic spheres, whose radii are about 0.4 of each atom's shortest bond and so grow with it, are Zr −0.87, Fe 2.90 μB.", "This is the lowest state found from seven collinear starts. On the structure relaxed from parallel spins, rougher runs with fewer k-points give the states these energies in meV per Fe, by the share of Fe–Fe pairs that are opposed: parallel on Fe with Zr opposed, 0; 1/4 at 2.58 Å and half at 4.47 Å, +179; 1/3 at 2.58 Å and 2/3 at 4.47 Å, +298; 2/3 at 2.58 Å and 1/3 at 4.47 Å, +502. With each relaxed and with the full k-points, the best other state whose large spins aren't parallel lies 173 meV per Fe higher. The list leaves out further states, from +564 up.", "Band gap (LAK): none, so it is a metal. The density of states at the Fermi level, averaged over about 0.1 eV, is 0.56 per eV per atom. Its spin polarisation is 37%, in favour of the majority spin."]}, "run_times": {"this_calculation": ["VASP, LAK single point, 9 runs: from 1.8 min (6 atoms, 4×4×4 k-mesh, spin-polarised, light settings) to 51 min (6 atoms, 6×6×6 k-mesh, spin-polarised, light settings) on 4 vCPUs, summing to 2.0 h.", "VASP, LAK single point (12 atoms, 256 k-points, spin-polarised): 19 min on 16 vCPUs (AMD EPYC).", "The learned potential PET-OMat, finite-difference Hessian to precondition DFT's relaxation, 5 runs: from 7 s (6 atoms) to 10 s (12 atoms) on 4 vCPUs (Intel Xeon), summing to 44 s.", "VASP, LAK relaxation (6 atoms, 6×6×6 k-mesh, spin-polarised, 5 steps): 19 min on 4 vCPUs (Intel Xeon).", "VASP, LAK relaxation, 4 runs (spin-polarised): from 11 min (6 atoms, 8×8×8 k-mesh, 3 steps) to 51 min (12 atoms, 96 k-points, 7 steps) on 16 vCPUs (AMD EPYC), summing to 2.4 h.", "VASP, LAK single point with band energies (6 atoms, 8×8×8 k-mesh, bands at 65 k-points, spin-polarised): 6.2 min on 16 vCPUs (AMD EPYC).", "Together these used 55 vCPU-hours."]}}